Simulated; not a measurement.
{"material": "amorphous SiO₂/largely crystalline HfO₂ with an oxide layer of 75% Pr and 25% Sr", "family": "dipole layers between amorphous silica and largely crystalline hafnia", "design": {"dopant": "Sr", "codopant": "Pr", "share": 75}, "added_cations_1e14_per_cm2": {"Pr": 5.44, "Sr": 1.81}, "method": "Learned potentials made this structure. NEP89 quenched the two films, and PET-MAD relaxed them, and then, with every mass set to 25 u, melted the middle of the stack at 5000 K, held it at 3200 K for 4.5 ps, cooled it to 1400 K in 9 ps and then to 100 K, and relaxed it. r²SCAN in our DFT code at 500 eV (PAW, Γ point, dipole correction) then relaxed it for up to 12 steps, towards 0.12 eV/Å. Atoms tagged 0 stayed where the potentials put them, and those tagged 2 moved as one body. The undoped stacks' and crystalline oxides' values were calculated beforehand in our DFT code, with the same PAW files. A threshold shift is the vacuum step of a blank, which is the same stack with a layer of HfO₂, less this stack's. The learned potential is poor for open 4f shells, so it melted La in place of Pr, and only the DFT relaxation tells the two apart. There Pr is trivalent, with its 4f electrons held in the core, so their levels are left out of the gap.", "check_against_measurements": "This method missed its check: for six elements, differences between mean shifts were 0.32 V off, where 0.25 was allowed and predicting no change gives 0.44. That supports a large change's direction, and not its size. The other quantities are unchecked. No measured shift was compared for Pr. Measured with Sr alone, in other stacks: the most negative of five caps of unknown dose (Kirsch et al., Applied Physics Letters, 2008), whose shifts were 0.25 to 0.6 V in size (Sivasubramani et al., VLSI Symposium 2007).", "limits": "There is no silicon channel, gate metal or fixed charge, and the layer was put at the interface by hand. The potentials have no explicit long-range electrostatics. PET-MAD's energies favour large dipoles more than r²SCAN's do, so it probably exaggerates differences between layers. The slab's free faces can set its gap. The melt's height is fixed by an assumed volume for each oxide, which the added thickness mostly repeats.", "note": "This is one small glass. Its step scatters from glass to glass by 0.6 to 1.2 V, depending on the layer, so only the mean of many is a prediction. A state's shares are as our DFT code divides it among the atoms, and another division would give other shares.", "caution": "Some of these results are doubtful; see the notes after them.", "zero_of_the_shifts": "The blank only adds HfO₂ to HfO₂, which should shift nothing, yet its vacuum step lies 0.26 ± 0.05 V from that of the stack with no layer, for an unknown cause. So the zero of these shifts is unsure by about that much, and those from the blank were mostly more negative than the measured ones.", "threshold_shift_of_all_cells_V": {"mean": -0.801, "standard_error": 0.067, "cells": 128, "mean_from_the_stack_with_no_layer": -0.536}, "r2SCAN": {"vacuum_step_hafnia_less_silica_eV": -0.783, "slab_gap_eV": 4.334, "highest_filled_state_shares": {"O": 0.95, "Si": 0.01, "Hf": 0.01, "Pr": 0.03, "Sr": 0.0}, "lowest_empty_state_shares": {"O": 0.55, "Si": 0.03, "Hf": 0.28, "Pr": 0.09, "Sr": 0.04}, "threshold_shift_V": -0.862, "largest_force_left_eV_per_angstrom": 0.114, "dopants": {"Pr": {"effective_coordination_number": 5.69, "oxygen_bond_angstrom": 2.41, "share_of_its_oxygens_on_Si": 0.62, "share_of_its_oxygens_on_Hf": 0.35}, "Sr": {"effective_coordination_number": 4.66, "oxygen_bond_angstrom": 2.561, "share_of_its_oxygens_on_Si": 0.73, "share_of_its_oxygens_on_Hf": 0.27}}, "Si_O_Si_bridges": 41, "oxygens_on_one_Si": 14, "O_O_bonds": 0}, "structure_from_the_learned_potentials": {"cell_angstrom": [10.5, 10.5, 29.0], "elements": "O O O O O O Si Si Si O O O Si O Si Si Si Si O O O O O Si O O O Si O O Si O O O Si O O O Si O O Si O O O O O Si Si O Si O O O O O Si O O Si O Si O Si Si Si O O Si O O O O Hf Hf O Hf Hf O O Hf O O O Hf O O O O O O O Hf O Hf O O O O O Hf Hf O O O Hf Hf Hf O Hf O Hf O O O Hf O Hf O O O O O Hf O O O O O Hf O O Hf O Hf O O O Hf O O Hf Hf O O Pr O O O Pr O O Pr O O Pr O Sr O Pr Pr O Sr", "tags": "1100110000001101000110000111010110110110110000010000101110000101010101111222211212222121212221212122212221121111211212122121111222121111111122121111111111111111111", "positions_angstrom": [[1.682, 6.348, 12.151], [3.443, 5.323, 10.466], [2.245, 6.961, 5.809], [9.739, 0.756, 5.022], [0.28, 1.408, 10.754], [7.317, 9.865, 9.611], [4.377, 3.445, 6.59], [8.325, 4.834, 6.371], [2.793, 5.748, 6.737], [3.972, 4.904, 5.958], [1.731, 2.239, 8.661], [9.006, 8.667, 5.35], [8.526, 6.271, 15.577], [7.763, 6.535, 17.018], [6.05, 4.673, 8.599], [7.721, 0.168, 12.207], [5.438, 9.182, 6.427], [8.047, 7.608, 6.147], [8.058, 1.578, 6.793], [2.799, 1.578, 10.877], [4.288, 7.833, 10.34], [2.16, 9.079, 7.56], [0.265, 2.458, 6.599], [9.608, 6.411, 8.382], [4.755, 3.789, 8.151], [6.932, 3.89, 9.755], [7.618, 6.504, 12.299], [0.171, 10.311, 11.076], [3.973, 8.956, 5.751], [6.717, 9.364, 12.228], [6.451, 1.424, 6.671], [7.418, 1.537, 11.289], [7.215, 3.862, 12.437], [10.213, 9.863, 7.23], [2.393, 4.991, 11.694], [1.44, 3.823, 10.971], [1.187, 9.284, 5.152], [5.624, 6.1, 9.185], [4.334, 1.403, 11.272], [9.506, 5.06, 7.483], [9.224, 6.436, 9.942], [6.976, 5.325, 13.152], [5.422, 9.258, 8.07], [1.712, 4.614, 7.209], [3.032, 2.526, 6.477], [6.487, 8.022, 6.02], [5.645, 2.652, 5.959], [4.024, 6.492, 9.528], [9.346, 2.083, 5.933], [3.34, 6.514, 8.05], [2.411, 8.58, 6.024], [6.914, 4.845, 7.218], [7.637, 5.144, 14.665], [8.411, 7.38, 7.756], [0.461, 9.486, 9.684], [7.761, 0.606, 13.77], [1.526, 2.352, 10.288], [0.404, 7.352, 8.153], [8.251, 6.157, 5.434], [1.647, 2.975, 7.231], [6.047, 0.08, 5.867], [4.223, 4.714, 14.182], [5.942, 1.275, 8.204], [6.747, 3.01, 11.135], [10.173, 9.781, 5.609], [5.934, 10.426, 9.093], [8.738, 3.546, 5.449], [4.303, 0.765, 12.738], [0.667, 8.96, 8.173], [4.847, 0.195, 10.289], [9.166, 10.002, 11.658], [5.139, 2.78, 11.166], [2.107, 6.892, 20.233], [2.108, 4.405, 22.445], [9.105, 4.399, 22.451], [0.356, 0.264, 22.154], [0.362, 6.989, 23.547], [7.276, 8.061, 19.875], [5.584, 9.411, 20.261], [7.359, 5.514, 22.166], [8.859, 0.14, 18.571], [7.359, 0.265, 22.16], [5.611, 5.845, 23.978], [0.341, 2.986, 21.962], [3.858, 1.736, 23.546], [0.552, 6.85, 18.196], [2.106, 0.596, 23.964], [5.393, 5.591, 13.382], [5.605, 3.033, 23.931], [4.011, 9.125, 14.265], [2.116, 8.289, 23.91], [3.875, 8.238, 21.958], [0.353, 1.737, 23.545], [3.162, 4.301, 12.98], [3.866, 6.991, 23.546], [5.69, 0.424, 16.201], [9.112, 8.286, 23.923], [8.953, 6.933, 19.616], [2.112, 5.849, 23.97], [2.1, 3.036, 23.912], [5.612, 9.651, 22.442], [0.322, 8.113, 19.778], [9.108, 0.591, 23.971], [3.861, 0.265, 22.152], [5.616, 8.287, 23.921], [7.518, 3.031, 19.772], [5.581, 10.46, 18.138], [5.611, 4.4, 22.454], [5.692, 6.88, 19.548], [3.79, 2.946, 19.808], [9.257, 1.7, 19.761], [0.552, 0.997, 16.257], [5.603, 0.59, 23.969], [9.033, 9.395, 20.313], [2.125, 9.383, 20.262], [7.356, 1.737, 23.553], [4.111, 1.337, 18.608], [9.107, 9.65, 22.444], [3.824, 9.318, 18.271], [9.114, 5.843, 23.975], [3.866, 2.986, 21.965], [0.986, 1.779, 17.982], [3.863, 5.513, 22.161], [2.257, 0.217, 18.712], [9.066, 0.803, 16.642], [2.104, 1.651, 20.173], [7.652, 4.118, 18.1], [9.099, 3.034, 23.929], [7.354, 2.984, 21.968], [2.11, 9.655, 22.438], [1.417, 1.947, 14.869], [0.358, 5.512, 22.16], [3.897, 7.958, 19.807], [3.608, 4.185, 18.279], [0.43, 2.842, 19.815], [9.162, 4.202, 20.299], [6.969, 1.312, 18.783], [7.345, 9.274, 18.222], [2.056, 5.508, 18.76], [5.642, 3.742, 20.247], [0.356, 8.236, 21.961], [7.364, 6.991, 23.553], [9.271, 5.476, 18.168], [7.365, 8.235, 21.963], [2.108, 4.18, 20.36], [6.546, 9.016, 14.742], [9.794, 5.46, 16.149], [8.673, 7.6, 14.688], [2.154, 10.344, 16.517], [5.484, 5.667, 17.35], [3.669, 5.664, 15.359], [5.368, 7.763, 16.27], [3.625, 1.294, 14.889], [0.269, 9.732, 18.452], [0.424, 4.271, 18.378], [3.407, 9.016, 12.109], [1.16, 9.618, 12.148], [10.03, 7.298, 12.423], [3.488, 6.783, 18.095], [3.142, 7.96, 16.033], [7.151, 7.744, 10.314], [4.893, 3.358, 14.834], [7.342, 2.32, 15.397]]}, "structure_after_r2SCAN": {"cell_angstrom": [10.5, 10.5, 29.0], "elements": "O O O O O O Si Si Si O O O Si O Si Si Si Si O O O O O Si O O O Si O O Si O O O Si O O O Si O O Si O O O O O Si Si O Si O O O O O Si O O Si O Si O Si Si Si O O Si O O O O Hf Hf O Hf Hf O O Hf O O O Hf O O O O O O O Hf O Hf O O O O O Hf Hf O O O Hf Hf Hf O Hf O Hf O O O Hf O Hf O O O O O Hf O O O O O Hf O O Hf O Hf O O O Hf O O Hf Hf O O Pr O O O Pr O O Pr O O Pr O Sr O Pr Pr O Sr", "tags": "1100110000001101000110000111010110110110110000010000101110000101010101111222211212222121212221212122212221121111211212122121111222121111111122121111111111111111111", "positions_angstrom": [[1.687, 6.25, 12.138], [3.412, 5.271, 10.397], [2.245, 6.961, 5.809], [9.739, 0.756, 5.022], [0.33, 1.355, 10.778], [7.365, 9.888, 9.515], [4.377, 3.445, 6.59], [8.325, 4.834, 6.371], [2.793, 5.748, 6.737], [3.972, 4.904, 5.958], [1.731, 2.239, 8.661], [9.006, 8.667, 5.35], [8.562, 6.09, 15.432], [7.982, 6.24, 16.984], [6.05, 4.673, 8.599], [7.772, 0.122, 11.958], [5.438, 9.182, 6.427], [8.047, 7.608, 6.147], [8.058, 1.578, 6.793], [2.863, 1.676, 10.846], [4.309, 7.81, 10.305], [2.16, 9.079, 7.56], [0.265, 2.458, 6.599], [9.608, 6.411, 8.382], [4.755, 3.789, 8.151], [7.014, 3.899, 9.672], [7.499, 6.615, 12.313], [0.217, 10.26, 11.069], [3.973, 8.956, 5.751], [6.717, 9.361, 11.958], [6.451, 1.424, 6.671], [7.54, 1.544, 11.115], [7.428, 3.904, 12.302], [10.213, 9.863, 7.23], [2.351, 4.906, 11.606], [1.324, 3.833, 10.859], [1.187, 9.284, 5.152], [5.624, 6.087, 9.194], [4.396, 1.488, 11.232], [9.506, 5.06, 7.483], [9.21, 6.437, 9.938], [6.915, 5.301, 13.015], [5.422, 9.258, 8.07], [1.712, 4.614, 7.209], [3.032, 2.526, 6.477], [6.487, 8.022, 6.02], [5.645, 2.652, 5.959], [4.018, 6.464, 9.522], [9.346, 2.083, 5.933], [3.34, 6.514, 8.05], [2.411, 8.58, 6.024], [6.914, 4.845, 7.218], [7.36, 5.207, 14.612], [8.411, 7.38, 7.756], [0.607, 9.474, 9.686], [7.882, 0.484, 13.52], [1.52, 2.341, 10.275], [0.404, 7.352, 8.153], [8.251, 6.157, 5.434], [1.647, 2.975, 7.231], [6.047, 0.08, 5.867], [4.239, 4.431, 13.888], [5.942, 1.275, 8.204], [6.882, 3.02, 11.049], [10.173, 9.781, 5.609], [5.955, 10.43, 9.072], [8.738, 3.546, 5.449], [4.383, 0.795, 12.664], [0.667, 8.96, 8.173], [4.855, 0.24, 10.248], [9.188, 9.878, 11.466], [5.271, 2.816, 11.14], [2.342, 6.329, 19.644], [2.362, 3.845, 21.829], [9.36, 3.839, 21.835], [0.611, -0.296, 21.537], [0.616, 6.429, 22.93], [7.582, 7.45, 19.177], [5.856, 8.86, 19.641], [7.614, 4.954, 21.55], [9.139, -0.373, 18.028], [7.614, -0.295, 21.544], [5.865, 5.285, 23.361], [0.595, 2.426, 21.346], [4.112, 1.176, 22.93], [0.755, 6.288, 17.625], [2.361, 0.036, 23.347], [5.306, 5.331, 12.996], [5.859, 2.473, 23.314], [4.315, 8.866, 13.872], [2.371, 7.729, 23.293], [4.13, 7.678, 21.341], [0.607, 1.177, 22.929], [3.106, 4.039, 12.776], [4.12, 6.431, 22.929], [5.957, 0.046, 15.781], [9.366, 7.726, 23.307], [9.295, 6.346, 19.257], [2.366, 5.289, 23.353], [2.354, 2.476, 23.296], [5.866, 9.091, 21.825], [0.577, 7.552, 19.203], [9.362, 0.031, 23.355], [4.115, -0.295, 21.535], [5.87, 7.727, 23.305], [7.739, 2.489, 19.188], [5.836, 9.911, 17.673], [5.865, 3.84, 21.838], [5.922, 6.33, 19.011], [4.033, 2.425, 19.188], [9.493, 1.181, 19.226], [0.76, 0.47, 15.662], [5.857, 0.03, 23.352], [9.28, 8.842, 19.705], [2.366, 8.834, 19.681], [7.61, 1.177, 22.937], [4.317, 0.84, 17.95], [9.361, 9.09, 21.828], [4.038, 8.818, 17.723], [9.369, 5.283, 23.359], [4.12, 2.426, 21.348], [1.148, 1.195, 17.437], [4.118, 4.953, 21.545], [2.462, -0.319, 18.156], [9.285, 0.374, 16.142], [2.358, 1.118, 19.59], [7.865, 3.541, 17.477], [9.353, 2.474, 23.312], [7.608, 2.424, 21.352], [2.364, 9.095, 21.821], [1.686, 1.651, 14.55], [0.612, 4.952, 21.544], [4.146, 7.412, 19.239], [3.868, 3.66, 17.655], [0.686, 2.295, 19.203], [9.408, 3.676, 19.656], [7.194, 0.795, 18.27], [7.622, 8.81, 17.637], [2.304, 4.982, 18.128], [5.875, 3.212, 19.645], [0.61, 7.676, 21.344], [7.618, 6.431, 22.936], [9.519, 4.904, 17.768], [7.62, 7.675, 21.346], [2.36, 3.643, 19.727], [6.75, 8.795, 14.323], [9.721, 5.009, 15.695], [8.851, 7.436, 14.617], [2.393, 9.868, 15.971], [5.682, 5.212, 16.786], [3.694, 5.352, 15.079], [5.681, 7.404, 15.865], [3.929, 1.085, 14.868], [0.521, 9.164, 17.863], [0.686, 3.712, 17.753], [3.442, 9.177, 11.888], [1.145, 9.577, 12.191], [10.062, 7.19, 12.329], [3.731, 6.295, 17.562], [3.454, 7.633, 15.586], [7.131, 7.733, 10.224], [5.032, 3.177, 14.589], [7.619, 2.038, 15.297]]}, "notes_on_the_results": {"known_limit": "Where our DFT code holds a lanthanide's 4f shell in the core, it uses pslibrary's PAW files with an added f projector. That projector was set by agreement with VASP, so a repeat in VASP isn't wholly independent. "}, "run_times": ["melt and quench of 2 cells with the learned potential PET-MAD, 64 runs (163 atoms): 2,326 to 5,967 s each on 4 vCPUs (AMD EPYC, Intel Xeon).", "r²SCAN relaxation in our DFT code, 128 runs (163 atoms): 181 to 1,067 s each on 16 vCPUs (AMD EPYC, Intel Xeon).", "HSE06 single point in our DFT code, 4 runs (163 atoms): 485 to 1,467 s each on 16 vCPUs (AMD EPYC, Intel Xeon)."]}